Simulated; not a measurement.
{"formula": "Mg2Zr3Au3", "space_group": "P6_3/mcm", "property": "relaxed structure and formation energy", "method": {"name": "r²SCAN", "program": "our DFT code", "known_error": "On alloys and other crystals with few anions or none in our tests, it missed measured formation enthalpies by 0.05 eV per atom and volumes by 1.5% on average. Its competing phases and elements may have used any of our builds. Put on one zero, their energies agreed within 0.13 meV per atom in nine of ten, but about one magnetic run in fifty ended in another state."}, "notes": ["A learned potential took the relaxation's first steps, and DFT finished it. No distortion of lower symmetry was looked for, except any that an order of spins or orbitals brings, so the crystal may be unstable against one.", "The values with spin–orbit coupling rest on a further run, with no atom moved. All the others leave it out. In our tests on six compounds, our DFT code and VASP differed by 0.01 eV per atom on average in the coupling's effect on the formation energy.", "The hull is built from a list of measured and predicted phases of these elements, in the same method. Most of those were relaxed by a learned potential and then loosely by DFT, which in a few left the potential's cell as it was.", "In our tests the cohesive energies of 22 transition metals missed by 0.4 eV per atom on average, and a compound carries its elements' errors in proportion.", "The states at the Fermi level are averaged over about 0.1 eV.", "The formation energy is relative to hcp Mg, ω-Zr (lower in r²SCAN than its usual form) and fcc Au.", "Our list of phases has no other structure of this formula, so none was compared."], "values": {"formation_energy_eV_per_atom": -0.527, "energy_above_hull_meV_per_atom": 6, "cohesive_energy_eV_per_atom": 4.37, "band_gap_eV": 0.0, "states_at_fermi_level_per_eV_per_atom": 0.5, "unenhanced_sommerfeld_coefficient_mJ_per_K2_per_mol_of_atoms": 1.17, "density_g_per_cm3": 9.58, "volume_Å3_per_atom": 19.78, "magnetic_order": "none", "formation_energy_with_spin_orbit_eV_per_atom": -0.566, "band_gap_with_spin_orbit_eV": 0.0, "states_at_fermi_level_with_spin_orbit_per_eV_per_atom": 0.53, "dimensions_of_bonding": 3, "is_polar": false, "nearest_neighbours_Å": {"Mg–Mg": 2.72, "Zr–Au": 2.85}, "neighbours": {"Mg": "2 Mg at 2.72 Å, 6 Au at 2.86 Å and 6 Zr at 3.41 Å", "Zr": "5 Au (2 at 2.85, 1 at 2.88 and 2 at 2.97 Å), 4 Mg at 3.41 Å and 6 Zr (4 at 3.41 and 2 at 3.56 Å)", "Au": "5 Zr (2 at 2.85, 1 at 2.88 and 2 at 2.97 Å), 4 Mg at 2.86 Å and 2 Au at 3.21 Å"}, "lowest_mixture_of_other_formulas": [{"formula": "MgZrAu", "space_group": "P6_3/mmc", "share_of_atoms": 0.562, "formation_energy_eV_per_atom": -0.51, "structure_is_by_analogy": true}, {"formula": "MgZrAu2", "space_group": "Fm-3m", "share_of_atoms": 0.25, "formation_energy_eV_per_atom": -0.644, "structure_is_from": "the Materials Project"}, {"formula": "Zr2Au", "space_group": "I4/mmm", "share_of_atoms": 0.188, "formation_energy_eV_per_atom": -0.452, "structure_is_from": "the Materials Project"}], "energy_above_that_mixture_meV_per_atom": 6}, "structure": {"cell": {"a": 8.189, "c": 5.449}, "sites": [["Mg", "4d", "1/3", "2/3", 0], ["Zr", "6g", 0.2511, 0, 0.25], ["Au", "6g", 0.6031, 0, 0.25]], "relaxed_in": "r²SCAN", "before_relaxation": {"source": "a guess, made by putting other elements into another crystal's structure, and relaxing or resizing it with learned potentials", "space_group": "P6_3/mcm", "cell": {"a": 8.18, "c": 5.449}, "sites": [["Mg", "4d", "1/3", "2/3", 0], ["Zr", "6g", 0.2442, 0, 0.25], ["Au", "6g", 0.5996, 0, 0.25]]}}, "notes_on_the_results": {"notes": ["The relaxed crystal is itself among the listed phases, one built by analogy with a form of Mg₂Zr₃Rh₃.", "No lower state came from starting with parallel or opposed spins."]}, "run_times": {"relaxation_and_ground_state": ["The learned potential PET-MAD, first guess at the structure, which DFT may not use (16 atoms): 12 s on 4 vCPUs (Intel Xeon).", "Our DFT code, r²SCAN single point, 9 runs (16 atoms): from 8 s (200 k-points, light settings) to 22 s (175 k-points, spin-polarised, light settings) on 4 vCPUs (AMD EPYC), summing to 2.0 min.", "Our DFT code, r²SCAN single point, 4 runs (spin-polarised, light settings): from 13 s (16 atoms, 175 k-points) to 40 s (32 atoms, 126 k-points) on 16 vCPUs (AMD EPYC), summing to 94 s.", "Our DFT code, r²SCAN relaxation (16 atoms, 175 k-points, 6 steps): 14 s on 16 vCPUs (AMD EPYC).", "Our DFT code, r²SCAN single point with band energies (16 atoms, 175 k-points, bands at 78 k-points): 16 s on 16 vCPUs (AMD EPYC).", "Our DFT code, r²SCAN single point with density of states (16 atoms, 96 k-points, 768-point k-mesh for the density of states): 10 s on 16 vCPUs (AMD EPYC).", "Our DFT code, r²SCAN+SOC single point with density of states (16 atoms, 96 k-points, 768-point k-mesh for the density of states): 35 s on 16 vCPUs (AMD EPYC).", "Together these used 54 vCPU-minutes."]}}